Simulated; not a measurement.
{"material": "Al(001) on KCl(001) (rock salt structure)", "family": "metal films on oxides and halides", "design": {"metal": "Al(001)", "substrate": "KCl(001)"}, "interface": "Al(001) on KCl(001) (rock salt structure)", "metal_structure": "fcc", "model": "A clean film on a clean face, at 0 K. It is strained to a common cell with at least six of its atoms to a layer, and never to a smaller one or a multiple of that, even where the two lattices match, so it usually meets the face at many different sites. The work of adhesion is the work to part them, or twice the metal's surface energy if that is less. The contact angle follows from it by the Young–Dupré equation.", "method": "r²SCAN+rVV10 with PAW, in the DFT code. The learned potential PET-MAD searched for the face's reconstruction and the film's placing, and DFT relaxed the lowest that it found, with the ceramic's lower half held and the film's outer layers rigid. There is no dipole correction. The metal's surface energy is for the film's own strain, by r²SCAN+rVV10, with its own PAW datasets and a smooth cutoff centred on 300 eV. The crystal was strained in the plane as the film is, and its planes' spacing was relaxed. A slab of eight such planes, with one cell in the plane and so no room to reconstruct, was relaxed, and counted from that crystal. With no strain that method gives 1.24 J/m², against 1.20 at 450 eV in the DFT code. Each material's crystal and the ceramic's surface energy were calculated once beforehand, and aren't among this design's timed runs. The crystals are from the DFT code, and a surface energy whose method isn't given above is from the DFT code.", "check_against_measurements": {"summary": "The work of adhesion was compared with published wetting, mostly read at second hand (Harding 1970, Ogino 1973, Li 1992, Gladkikh 2015, and others). Nearly all is of liquid drops, whose works were divided by 0.78, the median ratio of the liquids' measured tensions to the calculated surface energies. On 46 pairs, changes were 0.73 J/m² off, against 0.84 for predicting none, but changes of substrate alone were no better than predicting none, and Fe, Co and Ni on silica came out about 1 J/m² too low. So the least change is supported only for a change of metal. A single contact angle, fitted to all pairs, does better, at 0.60. Pairs that reacted in the laboratory were left out, though some are allowed here, such as Ti on MgO. The angle was not scored, and the height and the barrier are unchecked. Three pairs that were found later, on Y₂O₃ and BaTiO₃, were missed by 0.4 to 0.6 J/m², and leave those figures nearly as they are. Only 16 of the listed crystals were compared, so the rest are unchecked, as are films of Sb, Bi and compounds.", "properties": {"work of adhesion": {"bar": "missed, with an error in a change of 0.73 J/m² where at most 0.45 was allowed, and 73% of signs right where 80% were needed", "least_change_taken_as_resolved": "0.8 J/m²"}}, "failed": {"a work of adhesion's change between two substrates": "an error in a change of 0.68 J/m², against a bar of 0.45 and 0.60 for predicting no change"}}, "caution": "Some of these results are doubtful; see the notes after them.", "work_of_adhesion_J_per_m2": 0.25, "work_to_part_J_per_m2": 0.25, "work_to_part_before_sides_relax_J_per_m2": 0.36, "work_to_part_by_PET_MAD_J_per_m2": 0.08, "given_back_as_sides_relax_J_per_m2": {"film": 0.08, "ceramic": 0.03}, "contact_angle_degrees": 143, "metal_surface_energy_J_per_m2": 1.24, "ceramic_surface_energy_mean_of_both_faces_J_per_m2": 0.21, "first_layer_above_highest_ceramic_atom_angstrom": 3.15, "first_layer_to_nearest_ceramic_atom": {"Al–K": {"least_angstrom": 3.69, "mean_angstrom": 3.95, "film_atoms": 13, "film_atoms_near_the_least": 9, "near_means_within_angstrom": 0.35}, "Al–Cl": {"least_angstrom": 2.4, "mean_angstrom": 3.9, "film_atoms": 13, "film_atoms_near_the_least": 1, "near_means_within_angstrom": 0.35}}, "in_the_top_angstrom_of_a_cell_of_the_bare_face": "1 Cl and 1 K", "area_angstrom2": 97.2, "film_principal_strains": [-0.0307, -0.0307], "angle_as_laid_between_film_shortest_in_plane_bond_and_face_shortest_repeat_degrees": 29.7, "k_mesh": [3, 3, 1], "electron_barrier_with_HSE06_edges_eV": 2.95, "ceramic_HSE06_gap_on_its_mesh_eV": 6.6, "barrier_range_over_the_middle_atoms_eV": 0.43, "barrier_definition": "The bulk's HSE06 conduction edge, lined up on the electrostatic potential at the slab's middle atoms, less the slab's r²SCAN+rVV10 Fermi level. The range is the span of those atoms' line-ups. That span is between single sites of a thin, relaxed slab, and isn't the mean's error. In 173 test designs the innermost atoms alone moved the mean by at most about 0.25 eV.", "structure_relaxed_by_PET_MAD": {"cell_angstrom": [[4.409, 8.818, 0.0], [-8.818, 4.409, 0.0], [0.0, 0.0, 27.175]], "elements": ["K", "K", "K", "K", "K", "Cl", "Cl", "Cl", "Cl", "Cl", "K", "K", "K", "K", "K", "Cl", "Cl", "Cl", "Cl", "Cl", "K", "K", "K", "K", "K", "Cl", "Cl", "Cl", "Cl", "Cl", "Al", "Al", "Al", "Al", "Al", "Al", "Al", "Al", "Al", "Al", "Al", "Al", "Al", "Al", "Al", "Al", "Al", "Al", "Al", "Al", "Al", "Al", "Al", "Al", "Al", "Al", "Al", "Al", "Al", "Al", "Al", "Al", "Al", "Al", "Al", "Al", "Al", "Al", "Al", "Al", "Al", "Al", "Al", "Al", "Al", "Al", "Al", "Al", "Al", "Al", "Al", "Al"], "positions_angstrom": [[-2.203, 6.613, 5.518], [-2.203, 11.022, 5.518], [-6.612, 6.613, 5.518], [2.206, 6.613, 5.518], [-2.203, 2.204, 5.518], [-4.409, 4.409, 5.5], [-4.409, 8.818, 5.5], [-8.818, 4.409, 5.5], [0.0, 4.409, 5.5], [0.0, 8.818, 5.5], [-4.409, 4.409, 8.635], [-4.409, 8.818, 8.635], [0.0, 0.0, 8.635], [0.0, 4.409, 8.635], [0.0, 8.818, 8.635], [-2.204, 6.613, 8.635], [-2.204, 11.022, 8.635], [-6.613, 6.613, 8.635], [2.204, 6.613, 8.635], [-2.204, 2.204, 8.635], [-2.298, 6.509, 11.87], [-2.328, 11.119, 11.838], [-6.619, 6.626, 11.843], [2.304, 6.545, 11.865], [-2.134, 2.323, 11.853], [-4.452, 4.349, 11.695], [-4.35, 8.798, 11.706], [-0.081, 0.047, 11.71], [0.025, 4.483, 11.717], [-0.04, 8.859, 12.222], [1.992, 16.512, 15.497], [-1.452, 11.203, 15.499], [-3.938, 10.003, 15.46], [-0.464, 15.166, 15.474], [-2.791, 13.679, 15.47], [-5.221, 12.399, 15.461], [-7.663, 11.105, 15.512], [-1.93, 17.488, 15.474], [-4.265, 16.024, 15.466], [-6.725, 14.714, 15.512], [-0.118, 8.941, 14.608], [-5.584, 18.445, 15.469], [0.837, 12.757, 15.452], [-0.668, 7.124, 17.58], [0.337, 10.842, 17.589], [-2.025, 9.485, 17.59], [1.365, 14.59, 17.568], [-1.004, 13.227, 17.566], [-3.382, 11.861, 17.568], [-5.766, 10.519, 17.573], [-0.006, 16.965, 17.564], [-2.37, 15.592, 17.568], [-4.74, 14.235, 17.568], [-7.128, 12.89, 17.578], [-3.734, 17.958, 17.568], [-6.11, 16.613, 17.569], [1.87, 16.454, 19.681], [-1.521, 11.367, 19.681], [-3.895, 10.01, 19.681], [-0.504, 15.097, 19.681], [-2.878, 13.741, 19.681], [-5.252, 12.384, 19.681], [-7.626, 11.027, 19.681], [-1.86, 17.471, 19.681], [-4.234, 16.115, 19.681], [-6.608, 14.758, 19.681], [-0.165, 8.993, 19.681], [-5.591, 18.489, 19.681], [0.853, 12.723, 19.681], [-0.673, 7.127, 21.675], [0.344, 10.858, 21.675], [-2.03, 9.501, 21.675], [1.362, 14.588, 21.675], [-1.012, 13.232, 21.675], [-3.386, 11.875, 21.675], [-5.76, 10.519, 21.675], [0.005, 16.962, 21.675], [-2.369, 15.606, 21.675], [-4.743, 14.249, 21.675], [-7.117, 12.893, 21.675], [-3.726, 17.98, 21.675], [-6.1, 16.623, 21.675]]}, "structure_relaxed_by_DFT": {"cell_angstrom": [[4.409, 8.818, 0.0], [-8.818, 4.409, 0.0], [0.0, 0.0, 27.175]], "elements": ["K", "K", "K", "K", "K", "Cl", "Cl", "Cl", "Cl", "Cl", "K", "K", "K", "K", "K", "Cl", "Cl", "Cl", "Cl", "Cl", "K", "K", "K", "K", "K", "Cl", "Cl", "Cl", "Cl", "Cl", "Al", "Al", "Al", "Al", "Al", "Al", "Al", "Al", "Al", "Al", "Al", "Al", "Al", "Al", "Al", "Al", "Al", "Al", "Al", "Al", "Al", "Al", "Al", "Al", "Al", "Al", "Al", "Al", "Al", "Al", "Al", "Al", "Al", "Al", "Al", "Al", "Al", "Al", "Al", "Al", "Al", "Al", "Al", "Al", "Al", "Al", "Al", "Al", "Al", "Al", "Al", "Al"], "positions_angstrom": [[-2.203, 6.613, 5.518], [-2.203, 11.022, 5.518], [-6.612, 6.613, 5.518], [2.206, 6.613, 5.518], [-2.203, 2.204, 5.518], [-4.409, 4.409, 5.5], [-4.409, 8.818, 5.5], [-8.818, 4.409, 5.5], [0.0, 4.409, 5.5], [0.0, 8.818, 5.5], [-4.409, 4.409, 8.635], [-4.409, 8.818, 8.635], [0.0, 0.0, 8.635], [0.0, 4.409, 8.635], [0.0, 8.818, 8.635], [-2.204, 6.613, 8.635], [-2.204, 11.022, 8.635], [-6.613, 6.613, 8.635], [2.204, 6.613, 8.635], [-2.204, 2.204, 8.635], [-2.309, 6.545, 11.783], [-2.338, 11.132, 11.77], [-6.641, 6.643, 11.783], [2.27, 6.568, 11.79], [-2.155, 2.334, 11.778], [-4.467, 4.375, 11.692], [-4.378, 8.815, 11.688], [-0.093, 0.062, 11.689], [0.006, 4.499, 11.686], [-0.051, 8.874, 12.125], [1.986, 16.474, 15.353], [-1.443, 11.228, 15.354], [-3.896, 9.976, 15.314], [-0.442, 15.121, 15.336], [-2.787, 13.67, 15.332], [-5.207, 12.368, 15.312], [-7.634, 11.06, 15.365], [-1.887, 17.46, 15.334], [-4.234, 16.021, 15.33], [-6.666, 14.692, 15.365], [-0.108, 8.934, 14.525], [-5.559, 18.433, 15.322], [0.866, 12.714, 15.302], [-0.644, 7.107, 17.398], [0.366, 10.814, 17.401], [-1.993, 9.465, 17.403], [1.393, 14.56, 17.392], [-0.975, 13.202, 17.393], [-3.356, 11.838, 17.391], [-5.737, 10.493, 17.394], [0.027, 16.94, 17.394], [-2.343, 15.571, 17.39], [-4.712, 14.207, 17.395], [-7.104, 12.864, 17.396], [-3.709, 17.941, 17.396], [-6.08, 16.588, 17.393], [1.895, 16.422, 19.498], [-1.497, 11.335, 19.498], [-3.871, 9.978, 19.498], [-0.479, 15.066, 19.498], [-2.853, 13.709, 19.498], [-5.227, 12.352, 19.498], [-7.601, 10.996, 19.498], [-1.836, 17.44, 19.498], [-4.21, 16.083, 19.498], [-6.584, 14.726, 19.498], [-0.14, 8.961, 19.498], [-5.566, 18.457, 19.498], [0.878, 12.692, 19.498], [-0.649, 7.096, 21.492], [0.369, 10.826, 21.492], [-2.005, 9.47, 21.492], [1.386, 14.557, 21.492], [-0.988, 13.2, 21.492], [-3.362, 11.844, 21.492], [-5.736, 10.487, 21.492], [0.03, 16.931, 21.492], [-2.344, 15.574, 21.492], [-4.718, 14.218, 21.492], [-7.092, 12.861, 21.492], [-3.701, 17.948, 21.492], [-6.075, 16.592, 21.492]]}, "notes_on_the_results": {"warnings": ["The ceramic's top, from which the height is taken, is at its highest Cl, and 0.37 Å above the bare face's. Of the atoms in its outer 1 Å, 1 of 5 Cl has risen by 0.37 Å. The rest have kept their heights within 0.1 Å.", "To fit the cell, the film's area is reduced by over 5%. The metal's surface energy is that strained film's. The comparison with measurements used unstrained ones, so it doesn't test this one.", "The work to part, the contact angle and any cap on the work of adhesion are the strained film's too. A thick film or a drop would shed the strain, and its values would need a less strained cell."]}, "run_times": ["search of a film's placings with PET-MAD (82 atoms): 77 s on 16 vCPUs (AMD EPYC).", "r²SCAN+rVV10 relaxation of a slab, 5 runs (30 to 82 atoms): 29 to 128 s each on 16 vCPUs (AMD EPYC).", "r²SCAN+rVV10 relaxation of a joined cell (82 atoms): 294 s on 16 vCPUs (Intel Xeon).", "r²SCAN+rVV10 relaxation of a bare slab, 2 runs (30 atoms): 29 to 63 s each on 16 vCPUs (AMD EPYC, Intel Xeon).", "r²SCAN+rVV10 relaxation of a bare film in the DFT code, 2 runs (52 atoms): 52 to 97 s each on 16 vCPUs (Intel Xeon).", "r²SCAN+rVV10 single point of a crystal (2 atoms): 8 s on 16 vCPUs (Intel Xeon).", "HSE06 single point of a crystal (2 atoms): 11 s on 16 vCPUs (Intel Xeon).", "r²SCAN+rVV10 single point of a joined cell (82 atoms): 20 s on 16 vCPUs (Intel Xeon).", "r²SCAN+rVV10 relaxation of a metal's crystal and slab, 2 runs (1 atoms): 8 to 10 s each on 16 vCPUs (AMD EPYC, Intel Xeon)."]}